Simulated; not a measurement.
{"film": "hydrogenated amorphous silicon, with 10% H", "gas": "Cl₂", "method": "Plane-wave PAW DFT in VASP 6.6.1, at Γ, in fixed periodic cells with one neutral molecule or atom of the gas. The learned potential PET-MAD-S 1.6, with D3, proposed the sites and paths, and chose the optimiser's steps. Any structure here was then relaxed on r²SCAN+rVV10's own forces, with a cutoff of 400 eV and VASP's standard PAW datasets for most non-metals. Those settings also gave the vibrations, and leave multiple bonds such as N₂'s about 1% too long. Energies are single points at those structures, with more accurate datasets and a cutoff of 600 eV, in r²SCAN+rVV10, rev-vdW-DF2, PBE0-D3(BJ) and r²SCAN. The last lacks long-range dispersion, and any of them may prefer another site or path than the first's. Spin is assumed to be absent. Energies have no zero-point or thermal term, unless they say so.", "cells": "The film is modelled by 6 periodic cells, with no surface, which were chosen from 20 for a low energy, a wide gap and few dangling bonds. First learned NEP potentials quenched them from the melt at a median of about 20 K/ps and a chosen density, with springs against gas molecules, and the learned PET-MAD-S 1.6 annealed those. r²SCAN, in an earlier build of our DFT code, then aged each by keeping whichever of over 100 local disturbances lowered it, and r²SCAN+rVV10 relaxed it to zero stress. This case tried 5 of them, with their atoms relaxed again in VASP.", "check_against_measurements": "This case has no verdict of its own. r²SCAN+rVV10's medians, with zero-point energy, were compared with measurements by marks that were set beforehand. Plain, melt-quenched amorphous SiO₂ passes, against silica glass. For He, Ne, H₂, O₂, Ar and N₂ the barriers to diffusion are off by 0.11 eV (14%) on average, and the permeabilities, at 200 to 1,000 °C, by a factor of 5. With Kr too, the permeabilities' activation energies are off by 0.16 eV (19%). Ar's barriers are too high, and O₂'s and N₂'s too low. SiO₂ of ordinary density that was built by bond switching is too open: its permeabilities are about 30 times too high, and their activation energies just miss their mark of 25%. A looser set of four barriers to diffusion, whose real films may differ from these cells, is off by 44%, and misses its mark of 35%. He's in amorphous ZrSiO₄ is within 1%, and water's is too low by under 10% in SiO₂ and by about a quarter in porous SiCOH, but H₂'s in hydrogenated carbon is six times too high. Against membranes that probably have pores or defects, with no mark, the activation energies of He and H₂ in SiC:H are six to eight times too high, and in the most methylated SiCOH, He's is about 20% too high and CO₂'s a third of the measured one. So a deposited film may pass a gas far more easily than these cells do.", "known_errors": "These are of the barrier to permeation in r²SCAN+rVV10, with percentages of the values' mean size. A case's cells scatter by 0.42 eV (37%) on average, as a standard deviation, so a median of five is itself rough. In cells of 22 films, nearly all of light elements, eight k-points or single points in a second code (our DFT code) each moved it by under 0.01 eV (under 1%) on average. Relaxing at the final settings moved it by 0.02 eV (1%), mostly through one cell that fell by a fifth. In the learned potential, eight copies of the cell with one molecule lowered it by 0.04 eV (3%) on average, and by up to 0.12 eV, in the 20 that converged. A harder search from another seed gave the same value, to 0.03 eV, in 24 of 28 cells, a lower one in two, a higher one in one, and no path in one. ", "film_alone": {"atoms_in_a_cell": {"H": 12, "Si": 108}, "density_g_per_cm3": 2.16, "median_gap_at_Γ_eV": {"r²SCAN+rVV10": 1.17, "rev-vdW-DF2": 1.01, "PBE0-D3(BJ)": 2.23, "r²SCAN": 1.18}}, "definitions": "A cell's path is the lowest that was found on which the gas can go on without end, in any one direction, through the periodic film. A window is a narrow place between two voids, and a top is a maximum of the energy along a path. The barrier to permeation is the highest top's energy minus the free gas's, and is negative where the whole path lies below that. The barrier to diffusion is that top's energy minus the cell's lowest site's, for a gas that has come to equilibrium among the sites. The gas has to stay whole, with no new covalent bond, though it may bind to a metal's ion, and H₂O, NH₃, HF and H₂ to any cation. Nothing here includes pinholes, cracks, grain boundaries, pores wider than a cell or transport after a reaction, any of which can carry far more in a real film.", "cells_with_a_value": 0, "doubts": ["Some of these results are doubtful; see the notes after them."], "notes_on_the_results": {"doubts": ["The gas broke up or bonded to the film in 360 of the learned potential's 360 relaxations to a site. Those runs are left out. Many starts force it into tight places, so that share isn't a likelihood. Such a reaction could hold it more tightly, or carry it through in another form. A path also has to go round any hop in which it reacts, which can make the barrier far higher.", "There is no value in cells 1, 2, 3, 4 and 5. The gas that the learned potential was shown reacted in at least four fifths of its first relaxations, so no path was searched for."]}, "run_times": ["r²SCAN+rVV10 relaxation and vibrations of the free gas, in VASP (2 atoms): 328 s on 16 vCPUs (AMD EPYC).", "single points in r²SCAN+rVV10, then rev-vdW-DF2, then r²SCAN, then PBE0-D3(BJ), in VASP, 6 runs (2 to 120 atoms): 321 to 3,192 s each on 16 vCPUs (AMD EPYC, Intel Xeon).", "r²SCAN+rVV10 relaxation of the film alone, in VASP, 5 runs (120 atoms): 241 to 416 s each on 16 vCPUs (AMD EPYC, Intel Xeon).", "the search for sites and paths with the learned potential PET-MAD-S 1.6, 5 runs (122 atoms): 250 to 498 s each on 16 vCPUs (AMD EPYC, Intel Xeon)."]}